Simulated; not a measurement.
{"formula": "C21H15NS2", "space_group": "P-1", "property": "band gap", "method": {"name": "HSE06, without phonons or spin–orbit coupling, but for the values that name the coupling", "program": "dft", "known_error": ""}, "notes": ["HSE06's band edges were sought on its k-mesh, at points where the ground state's bands lie at or near their edges, and where its own levels pointed to a narrower gap. So a place that symmetry doesn't fix is usually taken from those bands, and is only rough.", "Coordinates of k are in the reciprocal axes of the conventional cell."], "values": {"band_gap_eV": 2.72, "gap_type": "indirect", "valence_top_at": "zone-boundary point k = (0, 0.5, 0)", "conduction_bottom_at": "near k = (0.41, 0.24, −0.61)", "least_direct_gap_eV": 2.81, "least_direct_gap_at": "near k = (−0.19, 0.37, 0.17)", "band_gap_with_spin_orbit_eV": 2.72}, "structure": {"cell": {"a": 8.818, "b": 10.293, "c": 10.775, "alpha": 118.72, "beta": 102.9, "gamma": 96.65}, "sites": [["C", "2i", -0.0028, 0.3681, 0.2175], ["C", "2i", 0.0161, 0.8114, 0.0799], ["C", "2i", 0.0314, 0.218, 0.5935], ["C", "2i", 0.0642, 0.3442, 0.003], ["C", "2i", 0.0839, 0.7871, 0.8666], ["C", "2i", 0.071, 0.4327, 0.1514], ["C", "2i", 0.0909, 0.8772, 0.0145], ["C", "2i", 0.093, 0.1775, 0.6932], ["C", "2i", 0.1317, 0.7869, 0.4722], ["C", "2i", 0.2672, 0.2147, 0.7664], ["C", "2i", 0.3188, 0.7269, 0.5957], ["C", "2i", 0.3326, 0.1301, 0.8246], ["C", "2i", 0.3726, 0.3385, 0.7817], ["C", "2i", 0.3554, 0.2648, 0.3462], ["C", "2i", 0.3876, 0.6713, 0.6847], ["C", "2i", 0.4167, 0.7889, 0.5394], ["C", "2i", 0.3997, 0.7118, 0.0936], ["C", "2i", 0.4205, 0.2069, 0.4326], ["C", "2i", 0.4503, 0.3239, 0.2871], ["C", "2i", 0.4632, 0.6262, 0.15], ["C", "2i", 0.4972, 0.166, 0.8932], ["H", "2i", 0.0036, 0.4369, 0.3335], ["H", "2i", 0.1153, 0.2691, 0.559], ["H", "2i", 0.1191, 0.3965, 0.9518], ["H", "2i", 0.14, 0.8373, 0.8144], ["H", "2i", 0.1342, 0.5535, 0.2148], ["H", "2i", 0.1546, 0.9978, 0.0794], ["H", "2i", 0.2526, 0.034, 0.8132], ["H", "2i", 0.2291, 0.2642, 0.3236], ["H", "2i", 0.2712, 0.6831, 0.0393], ["H", "2i", 0.3131, 0.6265, 0.7303], ["H", "2i", 0.3252, 0.41, 0.7433], ["H", "2i", 0.3471, 0.1595, 0.4767], ["H", "2i", 0.3845, 0.5287, 0.1374], ["H", "2i", 0.3946, 0.366, 0.2183], ["H", "2i", 0.4545, 0.9021, 0.064], ["N", "2i", 0.1602, 0.727, 0.5559], ["S", "2i", 0.0401, 0.932, 0.2712], ["S", "2i", 0.3027, 0.8528, 0.4381]], "relaxed_in": "r²SCAN+rVV10", "starting_structure": "a measured one from the Crystallography Open Database"}, "ground_state": {"method": "r²SCAN+rVV10", "program": "dft", "energy_above_hull_meV_per_atom": 193, "band_gap_eV": 2.11, "magnetic_order": "none"}, "notes_on_the_results": {"notes": ["Spin–orbit coupling doesn't change the gap in r²SCAN on this structure, and so is taken not to change HSE06's.", "The remaining notes are on the crystal's structure and ground state.", "Its volume ends 7% smaller than in the measured structure from which it began. The calculation leaves out thermal and zero-point expansion."]}, "run_times": {"this_property": ["HSE06 single point with band energies (78 atoms, 12 k-points, bands at 8 k-points): 70 s on 32 vCPUs (Intel Xeon).", "r²SCAN single point, 2 runs (78 atoms): 15 s (18 k-points) and 39 s (60 k-points) on 16 vCPUs (Intel Xeon).", "r²SCAN single point with band energies, 3 runs (78 atoms, 18 k-points): from 44 s (bands at 70 k-points) to 52 s (bands at 45 k-points) on 16 vCPUs (Intel Xeon), summing to 2.4 min.", "r²SCAN+SOC single point with band energies (78 atoms, 18 k-points, with a search for the band edges over many further k-points): 44 s on 16 vCPUs (Intel Xeon).", "Together these used 1.7 vCPU-hours.", "Of these, the runs added for a study of the band edges with spin–orbit coupling (methods run: r²SCAN, r²SCAN+SOC) used 65 vCPU-minutes.", "A calculation may also rest on runs that weren't added for it."]}}